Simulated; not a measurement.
{"formula": "K2InUBr6", "space_group": "C2/m", "property": "band gap", "method": {"name": "HSE06, without phonons or spin–orbit coupling", "program": "dft", "known_error": "We have no test on such magnets, and in our tests on four magnetic dioxides of actinides HSE06 missed the measured gap by 0.3 eV on average."}, "notes": ["The least direct gap is taken within one spin.", "Spin–orbit coupling, which is left out, splits the 5f bands of uranium, and may change this gap markedly.", "Coordinates of k are in the reciprocal axes of the conventional cell.", "The remaining notes are on the crystal's structure and ground state.", "The ground state's moments on uranium are the spins alone, without the orbital moments that spin–orbit coupling brings. The real moments on uranium, and their order, may be quite different, or they may vanish.", "r²SCAN+U can choose the wrong magnetic order, or give one to a crystal that really has none."], "caution": "The crystal's structure or ground state is in some doubt; see the notes after the results.", "structure": {"cell": {"a": 14.008, "b": 8.307, "c": 8.234, "beta": 123.78}, "sites": [["K", "4i", 0.2488, 0, 0.7134], ["In", "2a", 0, 0, 0], ["U", "2d", 0, 0.5, 0.5], ["Br", "4i", 0.2718, 0, 0.1341], ["Br", "8j", 0.079, 0.2551, 0.3464]], "relaxed_in": "r²SCAN+U (U = 1 eV on uranium)", "starting_structure": "a calculated one from the Alexandria database"}, "values": {"band_gap_eV": 2.8, "gap_type": "indirect", "valence_top_at": "zone-boundary point k = (0.5, 0.5, 0)", "conduction_bottom_at": "zone-boundary point k = (0, 0, 0.5)", "least_direct_gap_eV": 2.85, "least_direct_gap_at": "zone-boundary point k = (0, 0, 0.5)", "band_gap_with_spin_orbit_eV": null, "sizes_of_the_largest_moments_within_atomic_spheres_μB": {"U": 2.78}}, "ground_state": {"method": "r²SCAN+U", "program": "dft", "energy_above_hull_meV_per_atom": 60, "band_gap_eV": 2.25, "band_gap_with_spin_orbit_eV": 1.97, "magnetic_order": "ferromagnetic", "kind_of_order_is_decided_in_this_method": false}, "notes_on_the_results": {"notes": ["Both edges belong to the majority spin.", "HSE06 with spin–orbit coupling isn't set up here for magnets. The change that the coupling makes in r²SCAN+U would leave a gap of 2.52 eV, but what it does to this partly filled shell there needn't hold in HSE06.", "The remaining notes are on the crystal's structure and ground state.", "The magnetic order is undecided, since the lowest states are too close to rank with confidence. The spins lie 8.1 Å or more apart and hardly couple, so they would be paramagnetic at all but the lowest temperatures.", "The gap depends on the order: in r²SCAN+U and on the same k-points, another state, with opposed spins and no net moment, has a gap that is 0.14 eV wider."]}, "run_times": {"this_property": ["HSE06 single point with band energies, 2 runs (10 atoms, 3×3×3 k-mesh, bands at 7 k-points, spin-polarised): 4.6 to 8.0 min each on 16 vCPUs (Intel Xeon).", "PBEsol+U single point, 2 runs (10 atoms, 6 k-points, spin-polarised): 12 to 43 s each on 4 vCPUs (Intel Xeon).", "PBEsol+U search for the lowest filling of the orbitals (10 atoms, 6 k-points, spin-polarised, light settings): 2.1 min on 4 vCPUs (Intel Xeon).", "Together these used 3.6 vCPU-hours."]}}